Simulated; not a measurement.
{"formula": "ZrAs", "space_group": "Fm-3m", "property": "plasma frequency and Fermi velocity", "method": {"name": "r²SCAN", "program": "The DFT code and BoltzTraP2 26.3.1", "known_error": "In our tests on 28 metals, its plasma frequencies missed the measured ones by 13% in the median and were mostly too high, most of all in the magnets Fe and FeSn, at 1.7 and 2.6 times the measured."}, "notes": ["BoltzTraP2 interpolated the bands from 165 irreducible k-points. The sums over the Fermi surface are at 300 K, without spin–orbit coupling. The plasma frequency is Drude's, unscreened. All electrons are taken to have one mean free path λ, which isn't calculated. Correlations that make electrons heavier are left out.", "The remaining notes are on the crystal's structure and ground state.", "A real form can lie above another if it is made at high pressure or temperature. DFT can also misrank two forms, as r²SCAN puts rutile above anatase, and hcp Co above bcc."], "values": {"plasma_frequency_eV": 6.12, "rms_fermi_velocity_1e5_m_per_s": 7.54, "resistivity_times_mean_free_path_1e-16_ohm_m2": 10.2}, "structure": {"cell": {"a": 5.459}, "sites": [["Zr", "4a", 0, 0, 0], ["As", "4b", 0.5, 0.5, 0.5]], "relaxed_in": "r²SCAN", "starting_structure": "a calculated one from the Materials Project"}, "ground_state": {"method": "r²SCAN", "program": "dft", "energy_above_hull_meV_per_atom": 65, "magnetic_order": "none"}, "notes_on_the_results": {"notes": ["The remaining notes are on the crystal's structure and ground state.", "The crystal lies 65 meV per atom above another structure of this formula, a measured one (COD 9008970) in space group P6_3/mmc."]}, "run_times": {"this_property": ["r²SCAN single point with band energies, 3 runs (2 atoms, 10×10×10 k-mesh): from 5 s (bands at 72 k-points) to 6 s (bands at 320 k-points) on 4 vCPUs (AMD EPYC), summing to 17 s.", "BoltzTraP2, band interpolation and Boltzmann transport, 2 runs (2 atoms, 5 bands): 10 s (72 irreducible k-points) and 11 s (165 irreducible k-points) on 4 vCPUs (Intel Xeon).", "Together these used 2.5 vCPU-minutes."]}}